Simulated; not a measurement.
{"formula": "ZrIrP", "space_group": "Pnma", "property": "optical response and colour of a metal", "method": {"name": "r²SCAN", "program": "dft", "known_error": "In our tests on 21 metals, its reflectance near 633 nm missed the measured one by 4 percentage points in the median, but by 19 to 28 in copper, TiN and AuAl₂, and in an earlier test by 38 in VN."}, "notes": ["The spectrum is that of independent particles, without local fields or spin–orbit coupling. The free electrons' damping isn't calculated, but taken as 0.1 eV. The transitions between bands are smeared by 0.1 eV, and their lifetimes, which would smooth peaks and dips, are left out.", "A reflectance is a flat surface's at normal incidence, and the colour is that of its mirror reflection in daylight. They and ε are means over polarisations. The film is free-standing and has that mean ε, and the sunlight is AM1.5G. The sphere is far smaller than the wavelength, and a value for a range is a mean over photon energy."], "caution": "Some of these results are doubtful; see the notes after them.", "structure": {"cell": {"a": 6.528, "b": 3.829, "c": 7.38}, "sites": [["Zr", "4c", 0.0251, 0.25, 0.1776], ["Ir", "4c", 0.1437, 0.25, 0.5641], ["P", "4c", 0.2621, 0.25, 0.8776]], "relaxed_in": "r²SCAN", "starting_structure": "a calculated one, made by putting other elements into a structure from the Materials Project or the Crystallography Open Database and relaxing it with the learned potential PET-OMat"}, "values": {"unscreened_plasma_energy_of_free_electrons_eV": null, "polarisation_of_plasmon_and_onset": "none, as they are those of the mean ε", "lowest_plasmon_eV": null, "interband_onset_eV": null, "reflectance_percent": {"450 nm": 49, "550 nm": 53, "633 nm": 56, "650 nm": 57}, "permittivity_at_633_nm": {"ε1": 12, "ε2": 28}, "interband_ε2": {"0.5 eV": 30, "0.75 eV": 22, "1 eV": 17, "1.25 eV": 18, "1.5 eV": 24, "2 eV": 28, "3 eV": 19, "5 eV": 11}, "colour_CIELAB": {"L*": 78, "a*": 2, "b*": 4, "C*": 5}, "sunlight_absorbed_by_an_opaque_piece_percent": 48, "daylight_through_a_10_nm_film_percent": 18, "width_of_hyperbolic_range_eV": 0.0, "absorption_of_a_small_sphere_in_water_um2_per_um3": {"400 to 700 nm": 9.8, "700 to 1350 nm": 2.4}, "mean_interband_ε2_from_800_to_2500_nm": 21}, "ground_state": {"method": "r²SCAN", "program": "dft", "energy_above_hull_meV_per_atom": 0, "magnetic_order": "none"}, "notes_on_the_results": {"notes": ["In this method it is a semimetal, whose few free carriers depend on how the Fermi level is smeared. Their plasma energy comes out about 1.4 eV (1.4 along a, 1.4 along b and 1.3 along c), which is too rough to count as a value, and the plasmon gets none either.", "Up to 8 eV, the mean ε₂ of the transitions between bands has a local peak of 30 at 1.8 eV. It is already over 1 at 0.3 eV, the lowest energy that is looked at, so no onset is given.", "At 633 nm, depending on the polarisation, it reflects 57% along a, 57% along b and 55% along c, a contrast of 3 points by the unrounded values.", "The absorption of a small sphere of it in water has no strong, clear peak between 0.5 and 5 eV, but rises to 40 μm² per μm³ by 5 eV. The sphere's plasmon needs ε₁ near −3.5 and a small ε₂.", "From 4.26 eV to 6.29 eV, ε₁ is negative for one polarisation and positive for another, and that is the widest of several such stretches. But to count as hyperbolic it has to be larger in size than ε₂ in both, and no such range is 0.05 eV wide. Within that stretch it comes nearest at 4.67 eV, where ε is 2.0 + 12i along a, 2.0 + 9.4i along b and −2.8 + 13i along c."]}, "run_times": {"this_property": ["r²SCAN single point with independent-particle optics (12 atoms, 320 k-points, 160-point k-mesh for the optics, 166 bands, k·p interpolation between the k-points): 2.0 min on 4 vCPUs (AMD EPYC)."]}}